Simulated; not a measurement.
{"material": "amorphous SiO₂/largely crystalline HfO₂ with an oxide layer of Nb", "family": "dipole layers between amorphous silica and largely crystalline hafnia", "design": {"dopant": "Nb", "codopant": null, "share": 50}, "added_cations_1e14_per_cm2": {"Nb": 7.26}, "method": "Learned potentials made this structure. NEP89 quenched the two films, and PET-MAD relaxed them, and then, with every mass set to 25 u, melted the middle of the stack at 5000 K, held it at 3200 K for 4.5 ps, cooled it to 1400 K in 9 ps and then to 100 K, and relaxed it. r²SCAN at 500 eV (PAW, Γ point, dipole correction) then relaxed it for up to 12 steps, towards 0.12 eV/Å. Atoms tagged 0 stayed where the potentials put them, and those tagged 2 moved as one body. The undoped stacks' and crystalline oxides' values were calculated beforehand in the DFT code, with the same PAW files. A threshold shift is the vacuum step of a blank, which is the same stack with a layer of HfO₂, less this stack's.", "check_against_measurements": "This method missed its check: for six elements, differences between mean shifts were 0.32 V off, where 0.25 was allowed and predicting no change gives 0.44. That supports a large change's direction, and not its size. The other quantities are unchecked. No measured shift was compared for Nb.", "limits": "There is no silicon channel, gate metal or fixed charge, and the layer was put at the interface by hand. The potentials have no explicit long-range electrostatics. PET-MAD's energies favour large dipoles more than r²SCAN's do, so it probably exaggerates differences between layers. The slab's free faces can set its gap. The melt's height is fixed by an assumed volume for each oxide, which the added thickness mostly repeats.", "note": "This is one small glass. Its step scatters from glass to glass by 0.6 to 1.2 V, depending on the layer, so only the mean of many is a prediction. A state's shares are as the DFT code divides it among the atoms, and another division would give other shares.", "zero_of_the_shifts": "The blank only adds HfO₂ to HfO₂, which should shift nothing, yet its vacuum step lies 0.26 ± 0.05 V from that of the stack with no layer, for an unknown cause. So the zero of these shifts is unsure by about that much, and those from the blank were mostly more negative than the measured ones. This layer's mean shift is negative from the blank and positive from the stack with no layer, so the calculation doesn't show which way it moves a threshold.", "threshold_shift_of_all_cells_V": {"mean": -0.194, "standard_error": 0.054, "cells": 128, "mean_from_the_stack_with_no_layer": 0.071}, "r2SCAN": {"vacuum_step_hafnia_less_silica_eV": -2.419, "slab_gap_eV": 3.12, "highest_filled_state_shares": {"O": 0.96, "Si": 0.03, "Hf": 0.01, "Nb": 0.01}, "lowest_empty_state_shares": {"O": 0.32, "Si": 0.0, "Hf": 0.05, "Nb": 0.62}, "threshold_shift_V": 0.848, "largest_force_left_eV_per_angstrom": 0.08, "dopants": {"Nb": {"effective_coordination_number": 4.71, "oxygen_bond_angstrom": 1.921, "share_of_its_oxygens_on_Si": 0.09, "share_of_its_oxygens_on_Hf": 0.72}}, "Si_O_Si_bridges": 45, "oxygens_on_one_Si": 6, "O_O_bonds": 0}, "structure_from_the_learned_potentials": {"cell_angstrom": [10.5, 10.5, 30.0], "elements": "O Si Si O O Si Si O O Si O O O O O O Si Si O O O O O Si O O O O O Si O O Si Si Si O O O O O Si O Si O O Si O Si O O O O O O Si Si Si O Si O Si O O O O O Si Si Si O O O O O O O Hf O O Hf Hf O Hf O Hf O O Hf O O O Hf O O Hf O Hf O O Hf O O O O Hf O O O Hf Hf O O O Hf O Hf O Hf O O O Hf O Hf O Hf O O O Hf O O Hf O O Hf O Hf O O O Hf O O O O O Nb Nb Nb O O O O O O O O Nb O O O O O Nb O Nb Nb Nb O O O", "tags": "0111011010010010000011001111000001011000110100110100011000110100110110001221211212112121121222211112112222122112222121112112211212111221221121221111111111111111111111111111", "positions_angstrom": [[3.617, 1.126, 7.486], [0.128, 2.684, 11.104], [9.079, 0.316, 11.883], [8.327, 0.649, 10.473], [2.63, 7.328, 5.66], [6.793, 5.893, 11.956], [2.888, 1.714, 11.477], [6.095, 4.151, 5.896], [7.071, 6.453, 13.477], [1.507, 3.139, 6.282], [9.418, 0.23, 6.113], [1.978, 8.546, 9.974], [2.141, 4.634, 6.043], [0.182, 6.115, 6.105], [6.108, 2.816, 10.284], [10.441, 2.784, 5.95], [6.279, 2.517, 6.087], [1.749, 6.162, 6.436], [7.219, 9.412, 6.965], [8.988, 1.961, 8.036], [2.632, 0.163, 11.909], [10.172, 4.201, 10.554], [2.459, 2.173, 5.386], [8.832, 9.543, 7.066], [5.819, 4.615, 12.081], [6.646, 2.463, 13.111], [10.331, 7.515, 13.638], [4.256, 8.795, 11.002], [9.32, 8.074, 6.67], [2.61, 7.685, 8.755], [4.846, 8.746, 6.426], [6.202, 2.205, 7.686], [6.778, 5.261, 6.887], [0.267, 8.043, 12.191], [9.443, 6.507, 7.041], [0.144, 1.595, 9.873], [9.75, 1.806, 12.223], [1.699, 2.822, 7.877], [9.465, 6.393, 8.673], [7.808, 2.2, 5.635], [2.705, 9.14, 11.328], [5.9, 6.923, 11.12], [3.26, 8.761, 6.203], [10.431, 6.896, 11.069], [5.09, 1.649, 5.37], [9.194, 1.832, 6.411], [3.008, 1.513, 9.891], [7.777, 10.006, 14.45], [9.324, 9.931, 8.565], [8.126, 5.674, 11.043], [3.969, 6.852, 9.069], [2.619, 8.9, 7.681], [6.53, 4.688, 8.387], [1.634, 2.728, 11.725], [5.721, 3.012, 11.884], [3.077, 2.262, 8.513], [6.088, 8.315, 7.332], [6.265, 6.781, 6.842], [9.565, 5.765, 10.279], [4.618, 9.561, 16.998], [3.602, 1.123, 5.855], [4.228, 2.375, 12.079], [8.343, 5.433, 6.542], [1.749, 6.509, 8.043], [10.121, 9.532, 11.804], [1.877, 8.276, 12.408], [5.746, 3.326, 8.764], [9.318, 0.912, 9.218], [5.022, 7.698, 10.071], [5.972, 8.356, 8.965], [3.092, 10.142, 5.353], [4.138, 3.494, 8.613], [10.06, 6.379, 16.541], [0.191, 7.899, 22.624], [0.24, 9.65, 24.579], [2.853, 6.153, 17.299], [1.606, 9.649, 23.104], [1.333, 6.032, 21.001], [2.881, 2.749, 17.248], [6.854, 2.642, 23.122], [10.347, 7.854, 20.49], [5.443, 0.897, 22.634], [7.701, 2.702, 19.095], [1.279, 2.706, 20.943], [9.446, 4.393, 24.214], [7.662, 10.011, 17.241], [8.298, 9.646, 24.644], [10.422, 4.398, 20.438], [4.052, 2.657, 20.723], [7.966, 4.392, 22.836], [1.283, 4.51, 18.935], [6.854, 6.143, 23.122], [3.041, 9.647, 24.638], [8.3, 6.146, 24.644], [1.605, 2.648, 23.101], [4.016, 9.622, 20.731], [5.17, 7.913, 20.527], [9.297, 9.674, 20.73], [0.972, 4.37, 15.693], [6.858, 9.644, 23.118], [9.249, 2.713, 20.503], [1.313, 9.618, 20.912], [5.484, 2.642, 24.594], [5.439, 4.392, 22.636], [1.604, 6.149, 23.104], [2.72, 7.899, 22.82], [9.071, 4.448, 18.508], [7.969, 7.894, 22.831], [9.444, 7.895, 24.214], [7.737, 6.238, 19.052], [6.473, 7.939, 19.018], [5.44, 7.888, 22.635], [8.299, 2.642, 24.647], [9.447, 0.896, 24.213], [5.485, 6.141, 24.595], [2.602, 2.677, 19.242], [0.189, 4.398, 22.622], [5.156, 0.913, 20.547], [1.255, 7.61, 19.13], [3.704, 7.843, 18.937], [0.242, 2.648, 24.58], [10.339, 8.05, 15.507], [6.561, 2.613, 20.922], [4.188, 4.396, 24.216], [5.484, 9.645, 24.585], [5.202, 4.41, 20.536], [9.251, 6.068, 20.565], [2.723, 0.896, 22.818], [6.555, 9.668, 20.962], [4.188, 7.895, 24.216], [6.54, 6.173, 20.903], [3.702, 0.858, 19.045], [10.38, 0.938, 20.532], [2.719, 4.401, 22.82], [0.24, 6.146, 24.58], [7.009, 2.812, 15.047], [0.194, 0.902, 22.622], [4.189, 0.895, 24.215], [5.448, 1.857, 15.924], [8.98, 7.938, 18.929], [7.971, 0.895, 22.827], [7.802, 9.576, 19.274], [3.042, 2.648, 24.631], [3.042, 6.149, 24.635], [6.241, 10.005, 14.952], [3.736, 4.504, 19.095], [8.38, 0.961, 15.08], [2.547, 9.829, 19.33], [9.342, 0.916, 16.858], [3.324, 7.996, 16.723], [3.579, 4.311, 14.842], [4.893, 7.257, 15.716], [10.373, 9.966, 16.361], [6.366, 0.899, 18.916], [7.421, 6.362, 16.956], [7.927, 10.286, 12.877], [1.996, 8.017, 15.508], [1.282, 0.912, 19.115], [5.936, 0.256, 16.715], [6.08, 4.598, 15.346], [7.698, 2.315, 17.098], [9.047, 0.84, 18.856], [3.97, 6.21, 20.81], [8.665, 4.107, 15.273], [2.742, 4.357, 16.326], [8.458, 8.667, 15.001], [6.497, 6.354, 15.355], [2.578, 6.155, 19.42], [9.833, 4.489, 16.601], [10.327, 2.454, 16.944], [2.241, 9.417, 17.579], [6.56, 4.409, 19.025]]}, "structure_after_r2SCAN": {"cell_angstrom": [10.5, 10.5, 30.0], "elements": "O Si Si O O Si Si O O Si O O O O O O Si Si O O O O O Si O O O O O Si O O Si Si Si O O O O O Si O Si O O Si O Si O O O O O O Si Si Si O Si O Si O O O O O Si Si Si O O O O O O O Hf O O Hf Hf O Hf O Hf O O Hf O O O Hf O O Hf O Hf O O Hf O O O O Hf O O O Hf Hf O O O Hf O Hf O Hf O O O Hf O Hf O Hf O O O Hf O O Hf O O Hf O Hf O O O Hf O O O O O Nb Nb Nb O O O O O O O O Nb O O O O O Nb O Nb Nb Nb O O O", "tags": "0111011010010010000011001111000001011000110100110100011000110100110110001221211212112121121222211112112222122112222121112112211212111221221121221111111111111111111111111111", "positions_angstrom": [[3.617, 1.126, 7.486], [0.055, 2.667, 11.125], [8.974, 0.318, 11.825], [8.248, 0.676, 10.415], [2.63, 7.328, 5.66], [6.751, 5.853, 11.9], [2.809, 1.698, 11.47], [6.095, 4.151, 5.896], [6.957, 6.387, 13.445], [1.507, 3.139, 6.282], [9.418, 0.23, 6.113], [1.952, 8.532, 9.97], [2.141, 4.634, 6.043], [0.182, 6.115, 6.105], [6.09, 2.774, 10.258], [10.441, 2.784, 5.95], [6.279, 2.517, 6.087], [1.749, 6.162, 6.436], [7.219, 9.412, 6.965], [8.988, 1.961, 8.036], [2.592, 0.145, 11.903], [10.137, 4.186, 10.562], [2.459, 2.173, 5.386], [8.832, 9.543, 7.066], [5.774, 4.579, 12.027], [6.539, 2.372, 13.021], [10.099, 7.562, 13.539], [4.21, 8.763, 11.024], [9.32, 8.074, 6.67], [2.61, 7.685, 8.755], [4.846, 8.746, 6.426], [6.202, 2.205, 7.686], [6.778, 5.261, 6.887], [0.167, 8.071, 12.131], [9.443, 6.507, 7.041], [0.106, 1.575, 9.902], [9.632, 1.8, 12.222], [1.699, 2.822, 7.877], [9.465, 6.393, 8.673], [7.808, 2.2, 5.635], [2.654, 9.119, 11.331], [5.876, 6.913, 11.102], [3.26, 8.761, 6.203], [10.389, 6.893, 11.036], [5.09, 1.649, 5.37], [9.194, 1.832, 6.411], [2.941, 1.518, 9.887], [7.492, 9.96, 14.289], [9.324, 9.931, 8.565], [8.097, 5.646, 11.027], [3.969, 6.852, 9.069], [2.619, 8.9, 7.681], [6.53, 4.688, 8.387], [1.549, 2.685, 11.77], [5.642, 2.978, 11.816], [3.077, 2.262, 8.513], [6.088, 8.315, 7.332], [6.265, 6.781, 6.842], [9.539, 5.748, 10.258], [4.247, 9.481, 16.782], [3.602, 1.123, 5.855], [4.143, 2.396, 12.04], [8.343, 5.433, 6.542], [1.749, 6.509, 8.043], [10.048, 9.564, 11.736], [1.772, 8.28, 12.398], [5.746, 3.326, 8.764], [9.295, 0.909, 9.205], [5.006, 7.708, 10.063], [5.972, 8.356, 8.965], [3.092, 10.142, 5.353], [4.138, 3.494, 8.613], [9.706, 6.345, 16.433], [-0.374, 7.826, 22.392], [-0.325, 9.578, 24.347], [2.396, 6.078, 17.052], [1.041, 9.576, 22.872], [0.808, 5.948, 20.747], [2.426, 2.669, 16.997], [6.29, 2.569, 22.89], [9.842, 7.804, 20.267], [4.878, 0.824, 22.402], [7.199, 2.63, 18.912], [0.748, 2.644, 20.683], [8.881, 4.32, 23.982], [7.262, 9.958, 17.053], [7.733, 9.573, 24.412], [9.902, 4.334, 20.193], [3.515, 2.581, 20.468], [7.401, 4.319, 22.604], [0.755, 4.474, 18.646], [6.29, 6.07, 22.89], [2.476, 9.574, 24.406], [7.735, 6.073, 24.412], [1.04, 2.575, 22.869], [3.471, 9.524, 20.48], [4.657, 7.824, 20.29], [8.765, 9.609, 20.536], [0.57, 4.314, 15.468], [6.293, 9.571, 22.886], [8.719, 2.652, 20.332], [0.768, 9.555, 20.692], [4.92, 2.569, 24.363], [4.874, 4.319, 22.404], [1.039, 6.076, 22.872], [2.156, 7.826, 22.588], [8.59, 4.39, 18.365], [7.404, 7.821, 22.599], [8.88, 7.822, 23.982], [7.25, 6.159, 18.881], [5.996, 7.864, 18.818], [4.875, 7.815, 22.403], [7.734, 2.569, 24.416], [8.882, 0.823, 23.981], [4.92, 6.068, 24.363], [2.086, 2.576, 18.964], [-0.376, 4.324, 22.39], [4.626, 0.833, 20.298], [0.815, 7.624, 18.938], [3.268, 7.714, 18.676], [-0.323, 2.575, 24.348], [10.004, 8.028, 15.409], [6.014, 2.531, 20.7], [3.623, 4.323, 23.984], [4.919, 9.572, 24.353], [4.665, 4.327, 20.296], [8.737, 6.013, 20.386], [2.158, 0.824, 22.586], [6.004, 9.602, 20.735], [3.623, 7.822, 23.984], [5.996, 6.095, 20.691], [3.186, 0.773, 18.809], [9.871, 0.877, 20.314], [2.154, 4.328, 22.588], [-0.324, 6.073, 24.348], [6.658, 2.796, 14.947], [-0.371, 0.829, 22.39], [3.624, 0.822, 23.983], [5.056, 1.79, 15.7], [8.5, 7.872, 18.727], [7.406, 0.822, 22.596], [7.302, 9.503, 19.072], [2.477, 2.574, 24.399], [2.477, 6.076, 24.403], [5.933, 9.951, 14.718], [3.222, 4.428, 18.85], [8.056, 0.91, 14.961], [2.023, 9.732, 19.099], [8.971, 0.873, 16.725], [2.971, 7.913, 16.498], [3.191, 4.207, 14.588], [4.519, 7.173, 15.497], [10.02, 9.934, 16.279], [5.871, 0.83, 18.693], [7.012, 6.294, 16.807], [7.788, 10.226, 12.745], [1.65, 7.969, 15.294], [0.761, 0.81, 18.871], [5.55, 0.189, 16.471], [5.653, 4.532, 15.181], [7.271, 2.239, 16.932], [8.545, 0.788, 18.701], [3.425, 6.129, 20.584], [8.274, 4.111, 15.199], [2.347, 4.282, 16.065], [8.148, 8.632, 14.893], [6.141, 6.274, 15.192], [2.072, 6.081, 19.169], [9.488, 4.467, 16.487], [9.921, 2.436, 16.852], [1.846, 9.344, 17.336], [6.054, 4.337, 18.819]]}, "run_times": ["melt and quench of 2 cells with the learned potential PET-MAD, 64 runs (172 atoms): 2,460 to 5,323 s each on 4 vCPUs (AMD EPYC, Intel Xeon).", "r²SCAN relaxation, 128 runs (172 atoms): 103 to 619 s each on 16 vCPUs (AMD EPYC, Intel Xeon).", "HSE06 single point, 4 runs (172 atoms): 422 to 573 s each on 16 vCPUs (AMD EPYC)."]}